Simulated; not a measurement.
{"formula": "V4FeRu", "space_group": "P4/mmm", "property": "magnetic ground state among collinear orders", "method": {"name": "r²SCAN", "program": "dft", "known_error": "On metals of V to Ni other than oxides and halides in our tests, it told rightly whether a magnet has a net moment or is an antiferromagnet in 82 of 96, made strong magnets' net moments 14% too large on average, and gave moments to 13 of 22 that have no magnetic order. Its competing phases and elements may have used any of our builds. Put on one zero, their energies agreed within 0.13 meV per atom in nine of ten, but about one magnetic run in fifty ended in another state."}, "notes": ["The moments are spins alone, and a site's is that within a sphere whose radius is about 0.4 of its atom's shortest bond.", "A label such as V1 counts that element's sites, in the structure's order.", "The polarisation is averaged over about 0.1 eV.", "Moments that are too large can reverse the polarisation's sign, as they do in iron.", "r²SCAN puts the magnetic metals Cr, Fe and Co too low in energy beside many of their compounds, so one that has been made can seem unstable, most of all where that element is among its competing phases.", "In our tests r²SCAN made most magnetic metals' net moments too large, a few by over half. A weak moment can be several times too large, and even a large one may not be real."], "caution": "Some of these results are doubtful; see the notes after them.", "values": {"magnetic_order": "ferrimagnetic", "kind_of_order_is_decided_in_this_method": false, "net_moment_μB_per_formula_unit": 0.33, "magnetisation_T": 0.049, "site_moments_μB": {"V1": 0.46, "V2": -1.1, "Fe": 2.27, "Ru": -0.22}, "spin_polarisation_at_fermi_level_percent": 14, "list_of_orders": [{"order": "the ground state's order (spins opposed in all of the Fe–V2 pairs at 2.54 Å, none of the Fe–Fe pairs at 2.96 Å and none of the V2–V2 pairs at 6.03 Å)", "energy_meV_per_magnetic_atom": 0}, {"order": "spins opposed in all of the Fe–V2 pairs at 2.54 Å, none of the Fe–Fe pairs at 2.96 Å and all of the V2–V2 pairs at 6.03 Å", "energy_meV_per_magnetic_atom": 1.3}, {"order": "spins opposed in half of the Fe–Fe pairs at 2.96 Å (no moment on V and 1.8 μB on Fe)", "energy_meV_per_magnetic_atom": 78}]}, "structure": {"cell": {"a": 2.96, "c": 8.917}, "sites": [["V", "2g", 0, 0, 0.3292], ["V", "2h", 0.5, 0.5, 0.162], ["Fe", "1a", 0, 0, 0], ["Ru", "1d", 0.5, 0.5, 0.5]], "relaxed_in": "r²SCAN", "starting_structure": "a calculated one from the Alexandria database"}, "ground_state": {"method": "r²SCAN", "program": "dft", "energy_above_hull_meV_per_atom": 36}, "notes_on_the_results": {"notes": ["By their coarse meshes of k-points, the list's energies can be several meV off.", "The magnetic order is undecided, since the lowest states are too close to rank with confidence. One of them has opposed spins and no net moment, and the values are for another. Spins are opposed in all of the Fe–V2 pairs at 2.54 Å and in none of the V2–V2 pairs at 2.89 Å.", "This is the lowest state found from 35 collinear starts. The list's distances and energies, per magnetic atom, are from rougher runs with fewer k-points, on the structure relaxed from parallel spins. Some spins of a parallel start turned over by themselves, so there is no relaxed parallel state to compare with. The list leaves out further states, from +100 up. The atoms that count as magnetic here are half of the V and all of the Fe."]}}